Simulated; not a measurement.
{"formula": "C3H14FInN2O6P2", "space_group": "P-1", "property": "electric field gradients and quadrupole couplings", "method": {"name": "r²SCAN+rVV10", "program": "dft", "known_error": "In our tests on 74 crystals, 83 quadrupole couplings of various elements lay typically 10% from the measured ones, and within 25% four times in five, though small ones can be far off."}, "notes": ["The gradients are for atoms at rest. Vzz is the tensor's principal value of largest size. A coupling is the size of eQVzz/h, for the isotope's tabulated quadrupole moment Q (Stone, IAEA, INDC(NDS)-0833, 2021). A site's number counts its element's sites in the structure's order.", "Spin–orbit coupling is left out, which can move the gradients at and beside In. In our tests it moved some heavy elements' by next to nothing, and Bi's in Bi₂Se₃ by over half.", "Our tests had no ²H, and no ¹⁴N in a molecule. Where water or a CH₃, NH₃ or NH₄ group turns, a measured coupling is an average, and can be far smaller.", "The remaining notes are on the crystal's structure and ground state.", "The gap in r²SCAN+rVV10 is typically 20 to 30% too narrow, by our tests."], "caution": "Some of these results are doubtful; see the notes after them.", "values": {"sites": {"N1": {"Vzz_1e21_V_per_m2": 2.34, "asymmetry": 0.82, "isotope": "14N", "quadrupole_coupling_size_MHz": 1.16, "highest_NQR_line_MHz": 1.1}, "N2": {"Vzz_1e21_V_per_m2": 2.49, "asymmetry": 0.18, "isotope": "14N", "quadrupole_coupling_size_MHz": 1.23, "highest_NQR_line_MHz": 0.98}, "H1": {"Vzz_1e21_V_per_m2": 2.65, "asymmetry": 0.05, "isotope": "2H", "quadrupole_coupling_size_MHz": 0.183, "highest_NQR_line_MHz": 0.14}, "H2": {"Vzz_1e21_V_per_m2": 1.87, "asymmetry": 0.06, "isotope": "2H", "quadrupole_coupling_size_MHz": 0.129, "highest_NQR_line_MHz": 0.099}, "H3": {"Vzz_1e21_V_per_m2": 2.79, "asymmetry": 0.03, "isotope": "2H", "quadrupole_coupling_size_MHz": 0.193, "highest_NQR_line_MHz": 0.146}, "H4": {"Vzz_1e21_V_per_m2": 2.68, "asymmetry": 0.06, "isotope": "2H", "quadrupole_coupling_size_MHz": 0.185, "highest_NQR_line_MHz": 0.142}, "H5": {"Vzz_1e21_V_per_m2": 2.7, "asymmetry": 0.05, "isotope": "2H", "quadrupole_coupling_size_MHz": 0.187, "highest_NQR_line_MHz": 0.142}, "H6": {"Vzz_1e21_V_per_m2": 2.78, "asymmetry": 0.02, "isotope": "2H", "quadrupole_coupling_size_MHz": 0.192, "highest_NQR_line_MHz": 0.145}, "H7": {"Vzz_1e21_V_per_m2": 1.69, "asymmetry": 0.01, "isotope": "2H", "quadrupole_coupling_size_MHz": 0.117, "highest_NQR_line_MHz": 0.088}, "H8": {"Vzz_1e21_V_per_m2": 2.83, "asymmetry": 0.05, "isotope": "2H", "quadrupole_coupling_size_MHz": 0.196, "highest_NQR_line_MHz": 0.149}, "H9": {"Vzz_1e21_V_per_m2": 2.63, "asymmetry": 0.06, "isotope": "2H", "quadrupole_coupling_size_MHz": 0.182, "highest_NQR_line_MHz": 0.139}, "H10": {"Vzz_1e21_V_per_m2": 1.64, "asymmetry": 0.01, "isotope": "2H", "quadrupole_coupling_size_MHz": 0.113, "highest_NQR_line_MHz": 0.085}, "H11": {"Vzz_1e21_V_per_m2": 2.73, "asymmetry": 0.03, "isotope": "2H", "quadrupole_coupling_size_MHz": 0.189, "highest_NQR_line_MHz": 0.143}, "H12": {"Vzz_1e21_V_per_m2": 2.65, "asymmetry": 0.08, "isotope": "2H", "quadrupole_coupling_size_MHz": 0.183, "highest_NQR_line_MHz": 0.141}, "H13": {"Vzz_1e21_V_per_m2": 2.49, "asymmetry": 0.01, "isotope": "2H", "quadrupole_coupling_size_MHz": 0.172, "highest_NQR_line_MHz": 0.129}, "H14": {"Vzz_1e21_V_per_m2": 2.58, "asymmetry": 0.06, "isotope": "2H", "quadrupole_coupling_size_MHz": 0.178, "highest_NQR_line_MHz": 0.136}, "In": {"Vzz_1e21_V_per_m2": 2.4, "asymmetry": 0.97, "isotope": "115In", "quadrupole_coupling_size_MHz": 44.8, "highest_NQR_line_MHz": 6.86}, "C1": {"Vzz_1e21_V_per_m2": 3.74, "asymmetry": 0.24}, "C2": {"Vzz_1e21_V_per_m2": 1.06, "asymmetry": 0.21}, "C3": {"Vzz_1e21_V_per_m2": 3.74, "asymmetry": 0.41}, "P1": {"Vzz_1e21_V_per_m2": -1.01, "asymmetry": 0.54}, "P2": {"Vzz_1e21_V_per_m2": -2.63, "asymmetry": 0.96}, "O1": {"Vzz_1e21_V_per_m2": 8.95, "asymmetry": 0.46, "isotope": "17O", "quadrupole_coupling_size_MHz": 5.54, "highest_NQR_line_MHz": 1.6}, "O2": {"Vzz_1e21_V_per_m2": 8.34, "asymmetry": 0.55, "isotope": "17O", "quadrupole_coupling_size_MHz": 5.16, "highest_NQR_line_MHz": 1.47}, "O3": {"Vzz_1e21_V_per_m2": 10.7, "asymmetry": 0.1, "isotope": "17O", "quadrupole_coupling_size_MHz": 6.62, "highest_NQR_line_MHz": 1.98}, "O4": {"Vzz_1e21_V_per_m2": 7.13, "asymmetry": 0.11, "isotope": "17O", "quadrupole_coupling_size_MHz": 4.42, "highest_NQR_line_MHz": 1.32}, "O5": {"Vzz_1e21_V_per_m2": 8.16, "asymmetry": 0.52, "isotope": "17O", "quadrupole_coupling_size_MHz": 5.05, "highest_NQR_line_MHz": 1.45}, "O6": {"Vzz_1e21_V_per_m2": 9.37, "asymmetry": 0.21, "isotope": "17O", "quadrupole_coupling_size_MHz": 5.8, "highest_NQR_line_MHz": 1.73}, "F": {"Vzz_1e21_V_per_m2": 5.56, "asymmetry": 0.19}}}, "structure": {"cell": {"a": 5.422, "b": 10.146, "c": 10.235, "alpha": 113.26, "beta": 95.38, "gamma": 93.35}, "sites": [["N", "2i", 0.107, 0.1236, 0.4288], ["N", "2i", 0.3351, 0.0207, 0.1409], ["H", "2i", -0.0114, 0.1913, 0.2679], ["H", "2i", 0.055, 0.8429, 0.5217], ["H", "2i", 0.057, 0.3986, 0.5113], ["H", "2i", 0.082, 0.0143, 0.3651], ["H", "2i", 0.2378, 0.0253, 0.0514], ["H", "2i", 0.2197, 0.4351, 0.3846], ["H", "2i", 0.2264, 0.5933, 0.7423], ["H", "2i", 0.2505, 0.143, 0.5099], ["H", "2i", 0.2438, 0.9435, 0.1665], ["H", "2i", 0.2929, 0.607, 0.2056], ["H", "2i", 0.3829, 0.3859, 0.5143], ["H", "2i", 0.4244, 0.2423, 0.2167], ["H", "2i", 0.5076, 0.9859, 0.1162], ["H", "2i", 0.4641, 0.8357, 0.664], ["In", "2i", 0.2256, 0.2617, 0.8981], ["C", "2i", 0.1571, 0.2106, 0.343], ["C", "2i", 0.2072, 0.3679, 0.4452], ["C", "2i", 0.3782, 0.1648, 0.2621], ["P", "2i", 0.2106, 0.6107, 0.8845], ["P", "2i", 0.3235, 0.7533, 0.2998], ["O", "2i", 0.0382, 0.3281, 0.0835], ["O", "2i", 0.1197, 0.8261, 0.2434], ["O", "2i", 0.2256, 0.4636, 0.8874], ["O", "2i", 0.2945, 0.7682, 0.4498], ["O", "2i", 0.4163, 0.1838, 0.7094], ["O", "2i", 0.4301, 0.7198, 0.9757], ["F", "2i", 0.1938, 0.0484, 0.8899]], "relaxed_in": "r²SCAN+rVV10", "starting_structure": "a measured one from the Crystallography Open Database"}, "ground_state": {"method": "r²SCAN+rVV10", "program": "dft", "energy_above_hull_meV_per_atom": 59, "magnetic_order": "none"}, "notes_on_the_results": {"notes": ["By Löwdin's projections, In's p orbital along the axis of Vzz holds 0.35 electrons, and the two across it 0.38 each on average. These counts move charge from anions to cations, so they compare only between sites with like neighbours, and to about 0.03 electron. In our tests an imbalance of under 0.2 electron followed the gradient poorly.", "Where the asymmetry is near 1, Vzz's sign and axis say little."]}, "run_times": {"this_property": ["r²SCAN+rVV10 single point with electric field gradients (58 atoms, 96 k-points): 30 s on 16 vCPUs (AMD EPYC).", "r²SCAN+rVV10 single point (58 atoms, 96 k-points): 53 s on 16 vCPUs (AMD EPYC).", "Together these used 22 vCPU-minutes."]}}